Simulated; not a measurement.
{"formula": "C13H11N3O2", "space_group": "P-1", "property": "spin–orbit splittings at the band edges", "method": {"name": "r²SCAN with spin–orbit coupling", "program": "dft", "known_error": "In our tests on 11 semiconductors with no atom heavier than tellurium, r²SCAN's split-off energies were typically 5% under the measured ones (in Carrier and Wei, arXiv:cond-mat/0403409), while its gaps are usually too narrow, and its spin splittings have had only one test against measurement (Sakano et al., arXiv:1205.3005)."}, "notes": ["The bands, and so the gap, were made self-consistent with spin–orbit coupling, with no atom moved.", "The crystal has an inversion, which with time reversal keeps every level twofold, so no band's spins are split.", "Coordinates of k are in the reciprocal axes of the conventional cell.", "The remaining notes are on the crystal's structure and ground state.", "In a crystal of molecules, the gap in r²SCAN+rVV10 was typically 35 to 45% narrower than by G₀W₀ in our tests."], "values": {"r²SCAN_gap_without_the_coupling_eV": 2.16, "r²SCAN_gap_with_the_coupling_eV": 2.16, "valence_top_at": "zone-boundary point k = (0.5, 0, 0)", "conduction_bottom_at": "zone-boundary point k = (0, 0.5, 0.5)", "valence_spin_splitting_meV": 0, "valence_spin_splitting_coefficient_α_eV_Å": 0, "conduction_spin_splitting_meV": 0, "conduction_spin_splitting_coefficient_α_eV_Å": 0}, "structure": {"cell": {"a": 7.524, "b": 8.512, "c": 9.322, "alpha": 67.9, "beta": 76.64, "gamma": 86.52}, "sites": [["C", "2i", 0.0385, 0.0652, 0.2028], ["C", "2i", 0.0494, 0.219, 0.6089], ["C", "2i", 0.0713, 0.0378, 0.6574], ["C", "2i", 0.1603, 0.996, 0.1049], ["C", "2i", 0.1631, 0.816, 0.1569], ["C", "2i", 0.2096, 0.9626, 0.5635], ["C", "2i", 0.2694, 0.0988, 0.9581], ["C", "2i", 0.2769, 0.7467, 0.0514], ["C", "2i", 0.2778, 0.569, 0.0908], ["C", "2i", 0.3385, 0.5242, 0.6823], ["C", "2i", 0.3473, 0.7035, 0.5634], ["C", "2i", 0.38, 0.0278, 0.8602], ["C", "2i", 0.3837, 0.8515, 0.907], ["H", "2i", 0.0308, 0.2017, 0.1656], ["H", "2i", 0.1123, 0.449, 0.4246], ["H", "2i", 0.2018, 0.4681, 0.7118], ["H", "2i", 0.217, 0.2742, 0.3914], ["H", "2i", 0.2642, 0.2351, 0.9254], ["H", "2i", 0.3105, 0.7105, 0.4543], ["H", "2i", 0.3726, 0.5214, 0.7908], ["H", "2i", 0.4358, 0.447, 0.6333], ["H", "2i", 0.4656, 0.1052, 0.7476], ["H", "2i", 0.4721, 0.7952, 0.8312], ["H", "2i", 0.481, 0.7654, 0.5333], ["O", "2i", 0.2136, 0.7947, 0.6382], ["O", "2i", 0.3107, 0.0404, 0.4353], ["N", "2i", 0.0642, 0.7125, 0.2985], ["N", "2i", 0.1447, 0.3247, 0.4686], ["N", "2i", 0.2794, 0.4245, 0.1183]], "relaxed_in": "r²SCAN+rVV10", "starting_structure": "a measured one from the Crystallography Open Database"}, "ground_state": {"method": "r²SCAN+rVV10", "program": "dft", "energy_above_hull_meV_per_atom": 202, "magnetic_order": "none"}, "notes_on_the_results": {"notes": ["Without the coupling, neither edge is a threefold level that lies clear of the other bands, so no split-off energy is given.", "The remaining notes are on the crystal's structure and ground state.", "Its volume ends 7% smaller than in the measured structure from which it began. The calculation leaves out thermal and zero-point expansion."]}, "run_times": {"this_property": ["r²SCAN single point, 2 runs (58 atoms): 10 s (18 k-points) and 30 s (80 k-points) on 16 vCPUs (Intel Xeon).", "r²SCAN single point with band energies, 2 runs (58 atoms, 18 k-points): 14 s (bands at 89 k-points) and 15 s (bands at 52 k-points) on 16 vCPUs (AMD EPYC).", "r²SCAN+SOC single point with band energies (58 atoms, 18 k-points, with a search for the band edges over many further k-points): 23 s on 16 vCPUs (AMD EPYC).", "Together these used 25 vCPU-minutes."]}}